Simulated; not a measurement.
{"formula": "CoSb3", "space_group": "Im-3", "property": "large polarons", "method": {"name": "r²SCAN, by Fröhlich's model and Feynman's solution of it, from the band masses, the Born charges and the vibrations at Γ", "program": "dft", "known_error": "In our tests on six simple semiconductors and halides, the electrons' coupling lay within 20% of the value that follows from measurements in five (listed by Devreese, arXiv:cond-mat/0004497) and was half of it in CuCl (whose measured phonon we took from memory), and holes, edges of d or f bands and compounds of Pb, Bi or Po weren't tested."}, "notes": ["Spin–orbit coupling is left out. Where an edge is made of the levels of Sb, other than s levels, it can change that carrier's mass severalfold, and the other values change with the mass.", "Masses are in electron masses, at the polar phonons' energy from each band edge, and α is the Fröhlich coupling. The model leaves out short-range forces, which can trap a carrier whatever its α.", "Here k is in the reciprocal vectors of the cell that is given."], "caution": "Some of these results are doubtful; see the notes after them.", "structure": {"cell": {"a": 9.056}, "sites": [["Co", "8c", 0.25, 0.25, 0.25], ["Sb", "24g", 0, 0.1586, 0.334]], "relaxed_in": "r²SCAN", "starting_structure": "a measured one from the Crystallography Open Database"}, "values": {"electron_frohlich_coupling": 0.08, "electron_polaron_binding_meV": 2.3, "electron_polaron_mass_m_e": 0.21, "hole_frohlich_coupling": 0.057, "hole_polaron_binding_meV": 1.7, "hole_polaron_mass_m_e": 0.1, "mean_longitudinal_polar_phonon_meV": 29}, "ground_state": {"method": "r²SCAN", "program": "dft", "energy_above_hull_meV_per_atom": 0, "magnetic_order": "none"}, "notes_on_the_results": {"notes": ["ε∞ is 26.54 and ε₀ is 33.9, and 1/ε∞ − 1/ε₀, as a mean over directions, is 0.00817. The longitudinal polar modes that screen most lie between 15 and 35 meV.", "Electrons, at Γ: the conductivity mass is 0.21, and α uses ⟨√m⟩² = 0.20, over 3 bands. Summed over the polar modes, α is 0.08, and with a mean phonon of 29 meV the length √(ħ/2mω) is 25.4 Å. The polaron is bound by 2.3 meV, and its mass is 0.21. By direction and band, the masses run from about 0.080 to 0.42 or more, so one mass stands for them only roughly. Another valley at a point near k = (0.38, 0.22, 0), 0.08 eV further from the gap, is left out.", "Holes, at Γ: the conductivity mass is 0.10, and α uses ⟨√m⟩² = 0.10. Summed over the polar modes, α is 0.06, and with a mean phonon of 29 meV the length √(ħ/2mω) is 35.6 Å. The polaron is bound by 1.7 meV, and its mass is 0.10.", "With so narrow a calculated gap, ε∞ and a light band's mass can be far off, and the polarons' values with them.", "The remaining notes are on the crystal's structure and ground state.", "In r²SCAN, a gap as narrow as this crystal's is often half the real one, or less."]}, "run_times": {"this_property": ["r²SCAN DFPT Γ-point phonons, permittivity and Born charges with their ground state (16 atoms, 5×5×5 k-mesh, 9×9×9 k-mesh for the density and further k-points of its own for the field's response): 2.6 min on 16 vCPUs (AMD EPYC).", "r²SCAN single point with band energies (16 atoms, 4×4×4 k-mesh, bands at 56 k-points): 10 s on 16 vCPUs (AMD EPYC).", "r²SCAN single point with band energies, 2 runs (16 atoms, 4×4×4 k-mesh, bands at 19 k-points): 22 to 24 s each on 4 vCPUs (AMD EPYC).", "Together these used 47 vCPU-minutes."]}}